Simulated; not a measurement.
{"formula": "VFe2Ni", "space_group": "P4/mmm", "property": "magnetic moments under pressure", "method": {"name": "r²SCAN, from cells of slightly less and more volume with the shape and atoms relaxed, at 0 K", "program": "dft", "known_error": "In our tests of r²SCAN on three strongly magnetic metals, the net moment's fall with pressure was within 12% of the measured one in two of them, but three times too small in YFe₂, and in 29 crystals whose d ln m/d ln V was 1 or more, another meta-GGA found no magnetic order in half, and typically differed by a factor of two in the rest."}, "notes": ["The remaining notes are on the crystal's structure and ground state.", "r²SCAN puts the magnetic metals Cr, Fe and Co too low in energy beside many of their compounds, so one that has been made can seem unstable, most of all where that element is among its competing phases.", "r²SCAN can give a metal moments that are too large, or that the real one lacks, and can choose the wrong order."], "caution": "The crystal's structure or ground state is in some doubt; see the notes after the results.", "values": {"log_moment_slope_with_log_volume": 1.26, "hydrostatic_bulk_modulus_GPa": 172}, "structure": {"cell": {"a": 3.603, "c": 3.58}, "sites": [["V", "1a", 0, 0, 0], ["Fe", "2e", 0, 0.5, 0.5], ["Ni", "1c", 0.5, 0.5, 0]], "relaxed_in": "r²SCAN", "starting_structure": "a calculated one from the Alexandria database"}, "ground_state": {"method": "r²SCAN", "program": "dft", "energy_above_hull_meV_per_atom": 55, "magnetic_order": "ferrimagnetic"}, "notes_on_the_results": {"notes": ["With 2% less and more volume (steps of 0.02 in ln V), and the shape and atoms relaxed, in the same magnetic order, the pressure changes by +3.61 and −3.27 GPa, which is a bulk modulus of 172 GPa. Each 1% of volume changes a by 0.32% and c by 0.36%.", "The integral of the spin density's size, which is 1.86 μB per atom, changes by −2.51% when squeezed and by +2.51% when stretched, so d ln m/d ln V is 1.26. The net moment changes by −0.005 and +0.004 μB per formula unit.", "The remaining notes are on the crystal's structure and ground state.", "Learned potentials relaxed some other structures of this formula and put them higher, and DFT didn't calculate them, so one may still be lower."]}, "run_times": {"this_property": ["r²SCAN relaxation in a fixed cell, 7 runs (4 atoms, 4,212 k-points, spin-polarised, 1 step): 7 to 12 s each on 16 vCPUs (AMD EPYC), summing to 74 s."]}}